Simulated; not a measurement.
{"formula": "TaAuAl", "space_group": "I4mm", "property": "electric field gradients and quadrupole couplings", "method": {"name": "r²SCAN", "program": "dft", "known_error": "These runs use's own PAW data, which differ from the ground state's."}, "notes": ["The gradients are for atoms at rest. Vzz is the tensor's principal value of largest size. A coupling is the size of eQVzz/h, for the isotope's tabulated quadrupole moment Q (Stone, IAEA, INDC(NDS)-0833, 2021).", "Spin–orbit coupling is left out, which can move the gradients at and beside Ta and Au. In our tests it moved some heavy elements' by next to nothing, and Bi's in Bi₂Se₃ by over half."], "caution": "Some of these results are doubtful; see the notes after them.", "values": {"sites": {"Ta": {"Vzz_1e21_V_per_m2": 15.9, "asymmetry": 0.0, "isotope": "181Ta", "quadrupole_coupling_size_MHz": 1222, "highest_NQR_line_MHz": 262}, "Au": {"Vzz_1e21_V_per_m2": -6.72, "asymmetry": 0.0, "Vzz_axis": "along c", "isotope": "197Au", "quadrupole_coupling_size_MHz": 88.9, "highest_NQR_line_MHz": 44.4}, "Al": {"Vzz_1e21_V_per_m2": -1.02, "asymmetry": 0.0, "isotope": "27Al", "quadrupole_coupling_size_MHz": 3.62, "highest_NQR_line_MHz": 1.09}}}, "structure": {"cell": {"a": 2.969, "c": 11.201}, "sites": [["Ta", "2a", 0, 0, 0], ["Au", "2a", 0, 0, 0.3183], ["Al", "2a", 0, 0, 0.6671]], "relaxed_in": "r²SCAN", "starting_structure": "a calculated one from the Alexandria database"}, "ground_state": {"method": "r²SCAN", "program": "dft", "energy_above_hull_meV_per_atom": 86, "magnetic_order": "none"}, "notes_on_the_results": {"notes": ["By Löwdin's projections in the DFT code, Au's d orbitals hold 9.55 electrons, and dxy + dx²−y² − (dxz + dyz)/2 − dz² is +0.03, with z along the axis of Vzz. These counts move charge from anions to cations, so they compare only between sites with like neighbours, and to about 0.03 electron. A positive imbalance makes Vzz more positive, but uneven p orbitals, which aren't counted, often outweigh it.", "The gradient at Au is less sure than the known error says. Those of linear gold(I) were 11 to 38% too small, and those of square-planar gold(III) up to 1.9 mm/s off, most of all where the measured one is near zero.", "At Ta and Al, a coarser mesh of k-points may change the gradient by up to a quarter, or by 0.04 × 10²¹ V/m² where it is small."]}, "run_times": {"this_property": ["r²SCAN single point with electric field gradients (3 atoms, 21,600 k-points): 3.1 min on 4 vCPUs (Intel Xeon).", "r²SCAN single point with electric field gradients on a coarser k-mesh as a check (3 atoms, 8,000 k-points): 68 s on 4 vCPUs (Intel Xeon).", "r²SCAN single point (3 atoms, 4,096 k-points): 25 s on 4 vCPUs (Intel Xeon).", "Together these used 19 vCPU-minutes."]}}